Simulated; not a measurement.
{"material": "amorphous Al₅₇Hf₂₄Nb₁₉ oxide", "family": "amorphous high-κ oxides", "design": {"base": "Al", "second": "Hf", "second_percent": 24, "third": "Nb", "third_percent": 19, "fourth": null, "fourth_percent": 0, "nitrogen": 0}, "nominal_atomic_percent": {"Al": 20.28, "Hf": 8.54, "Nb": 6.76, "O": 64.41}, "method": "One cell of this glass, which learned potentials quenched from the melt and DFT then relaxed. One cell's values scatter about the glass's. Springs kept the hot anions from pairing. So fast a quench leaves more disorder than a real glass has, and the composition may really crystallise or unmix. VASP then calculated the cells in r²SCAN+rVV10 at one k-point, without spin. A cell counts as relaxed if no force is over 0.15 eV/Å. A learned potential proposes how the ions follow a strain or a field, and directions in which it slides are pinned. That can leave one cell's modulus a fifth too high. The moduli are Voigt's averages, an upper bound. Neighbours are counted within 1.32 times the cation's usual distance to its three nearest anions, and their means are over the cations. The mean bond length averages each kind of bond's median. The formation energy is from the elements' crystals and molecules, whose runs had their own cutoff and k-meshes, with no correction. The electrons' responses are plain r²SCAN's. The spectrum is of independent electrons on a finer mesh, with the empty bands raised by HSE06's shift. Tauc's line is fitted where α is 30,000 to 200,000 per cm, and no gap is given where it ends well below the cells' lowest transitions. The index is at 633 nm, from ε∞ in a finite field, with that spectrum's dispersion.", "check_against_measurements": {"summary": "Against measurements on dense films and bulk glasses of oxides and oxynitrides, this method's mean error, and its root-mean-square error in a change, were: density 1% low and 5% (45 cases); Young's modulus 18% low and 21% (29 cases); index 1% high and 3% (34 cases); dielectric constant κ 3% low and 37% (76 cases); Tauc gap 13% low and 23% (31 cases, and 1 with no value). Over amorphous materials of all sorts, they were 1% high and 2% for 50 bond lengths, and 1% high and 13% for 53 coordination numbers. No formation energy or thermal conductivity was compared.", "properties": {"density": {"bar": "met", "least_change_taken_as_resolved": "12%"}, "Young's modulus": {"bar": "missed, with an error in a change of 21% (23% among films), against a bar of 11% and 64% for predicting no change", "least_change_taken_as_resolved": "26%"}, "refractive index": {"bar": "missed, with an error in a change of 4.1% among films, against a bar of 3.5% and 19% for predicting no change", "least_change_taken_as_resolved": "7%"}, "dielectric constant κ": {"bar": "missed, with an error in a change of 37% (45% among films), against a bar of 15% and 90% for predicting no change", "least_change_taken_as_resolved": "57%"}, "Tauc gap": {"bar": "missed, with an error in a change of 23%, against a bar of 9% and 39% for predicting no change", "least_change_taken_as_resolved": "26%"}, "mean bond length": {"bar": "missed, with an error in a change of 2.7% among films, against a bar of 2% and 22% for predicting no change", "least_change_taken_as_resolved": "4%"}, "mean coordination number": {"bar": "missed, with an error in a change of 13% (15% among films), against a bar of 10% and 69% for predicting no change", "least_change_taken_as_resolved": "17%"}}}, "atoms_in_the_cell": {"Al": 21, "Hf": 9, "Nb": 7, "O": 67}, "density_g_per_cm3": 5.314, "youngs_modulus_gpa": 152.592, "mean_coordination": 5.405, "mean_bond_length_angstrom": 1.93, "formation_energy_ev_per_atom": -3.252, "static_dielectric_constant": 13.517, "refractive_index": 1.931, "tauc_gap_ev": 4.318, "bulk_modulus_gpa": 110.866, "shear_modulus_gpa": 60.047, "electronic_dielectric_constant": 3.614, "hse06_gap_between_levels_at_gamma_ev": 4.141, "failures": [], "structure_from_the_learned_potential": {"cubic_cell_side_angstrom": 10.686, "positions_angstrom": {"Al": [[1.803, 1.166, 6.352], [4.37, 3.037, 2.794], [6.183, 10.108, 3.634], [9.079, 4.593, 4.974], [5.171, 1.565, 5.802], [0.667, 8.895, 5.425], [5.52, 9.062, 6.829], [1.908, 5.495, 8.245], [0.705, 0.792, 9.237], [4.802, 6.089, 8.115], [0.061, 8.204, 8.676], [0.056, 5.657, 3.082], [8.2, 4.297, 9.819], [8.203, 7.202, 9.609], [0.18, 3.607, 7.73], [8.527, 9.049, 6.895], [6.836, 2.403, 0.701], [2.777, 8.313, 7.621], [7.598, 4.798, 7.225], [6.908, 2.389, 3.958], [5.302, 8.74, 9.601]], "Hf": [[5.524, 3.345, 8.68], [7.903, 4.836, 2.154], [3.899, 0.436, 8.909], [10.651, 5.801, 0.038], [7.171, 7.13, 4.4], [8.61, 1.699, 6.965], [8.487, 10.274, 10.059], [2.818, 3.175, 10.617], [9.129, 10.424, 3.762]], "Nb": [[0.071, 8.769, 1.462], [3.405, 6.818, 4.291], [10.285, 2.436, 1.38], [1.808, 4.235, 5.015], [3.255, 10.683, 1.345], [3.323, 10.151, 4.57], [3.843, 5.959, 0.733]], "O": [[1.261, 2.778, 6.183], [5.435, 10.465, 5.247], [9.29, 0.884, 5.341], [3.167, 6.574, 7.677], [3.631, 6.74, 2.414], [3.462, 5.321, 5.379], [8.483, 3.143, 0.808], [8.17, 3.605, 3.829], [3.761, 9.104, 6.396], [1.738, 9.372, 0.967], [3.309, 9.108, 9.051], [4.583, 9.884, 2.915], [10.204, 1.293, 10.59], [9.084, 7.929, 8.116], [7.838, 5.699, 5.729], [4.773, 1.864, 7.502], [1.538, 6.017, 3.985], [9.23, 3.816, 6.616], [10.216, 4.54, 1.754], [7.515, 8.946, 3.535], [8.344, 10.569, 7.889], [1.385, 2.872, 1.248], [2.287, 0.98, 10.41], [0.027, 9.119, 3.297], [9.595, 8.975, 5.49], [1.811, 3.769, 8.905], [5.74, 4.834, 7.28], [4.825, 7.271, 10.598], [5.144, 7.441, 4.67], [4.458, 2.173, 9.945], [8.428, 5.798, 0.342], [10.627, 9.877, 9.308], [4.232, 4.895, 9.404], [2.789, 3.445, 3.694], [9.193, 9.835, 1.292], [2.27, 8.347, 4.584], [4.141, 4.187, 1.363], [2.099, 5.429, 0.301], [10.064, 1.304, 2.773], [7.202, 0.907, 10.606], [0.933, 6.685, 9.122], [3.381, 1.132, 5.511], [7.21, 8.646, 10.016], [0.963, 5.062, 6.855], [1.066, 8.391, 7.136], [9.032, 6.058, 3.568], [1.361, 10.486, 5.407], [9.988, 4.347, 9.392], [3.842, 1.707, 1.735], [7.566, 3.182, 8.294], [6.504, 3.849, 10.41], [2.34, 0.026, 3.091], [7.054, 8.514, 6.143], [5.562, 10.115, 8.298], [2.076, 0.706, 7.995], [6.524, 6.016, 2.849], [5.147, 2.519, 4.293], [7.289, 0.754, 3.326], [10.684, 4.251, 4.306], [5.493, 7.668, 8.081], [10.412, 1.877, 8.065], [6.293, 3.044, 2.248], [4.616, 10.113, 0.148], [7.76, 5.723, 8.708], [6.937, 2.051, 5.826], [0.358, 6.904, 1.809], [9.859, 7.738, 10.436]]}}, "structure_relaxed_by_dft": {"cubic_cell_side_angstrom": 10.677, "positions_angstrom": {"Al": [[1.785, 1.154, 6.339], [4.356, 3.041, 2.79], [6.187, 10.103, 3.622], [9.07, 4.598, 4.976], [5.16, 1.568, 5.794], [0.666, 8.874, 5.386], [5.524, 9.052, 6.85], [1.916, 5.491, 8.229], [0.709, 0.787, 9.237], [4.804, 6.089, 8.116], [0.064, 8.193, 8.664], [0.054, 5.658, 3.087], [8.193, 4.291, 9.818], [8.199, 7.197, 9.608], [0.182, 3.602, 7.734], [8.523, 9.046, 6.888], [6.815, 2.407, 0.7], [2.769, 8.31, 7.605], [7.595, 4.794, 7.222], [6.902, 2.396, 3.957], [5.313, 8.748, 9.62]], "Hf": [[5.518, 3.338, 8.664], [7.892, 4.837, 2.152], [3.886, 0.432, 8.899], [10.652, 5.786, 0.042], [7.179, 7.132, 4.398], [8.605, 1.698, 6.961], [8.494, 10.278, 10.05], [2.825, 3.178, 10.62], [9.133, 10.413, 3.75]], "Nb": [[0.074, 8.757, 1.451], [3.408, 6.793, 4.3], [10.269, 2.435, 1.375], [1.794, 4.215, 5.009], [3.238, 0.009, 1.344], [3.341, 10.136, 4.568], [3.849, 5.957, 0.724]], "O": [[1.248, 2.771, 6.184], [5.429, 10.47, 5.228], [9.282, 0.879, 5.337], [3.173, 6.572, 7.657], [3.619, 6.7, 2.427], [3.465, 5.278, 5.371], [8.47, 3.147, 0.804], [8.154, 3.618, 3.835], [3.775, 9.091, 6.389], [1.747, 9.356, 0.964], [3.299, 9.099, 9.038], [4.578, 9.865, 2.923], [10.183, 1.281, 10.58], [9.072, 7.926, 8.11], [7.835, 5.704, 5.733], [4.75, 1.861, 7.489], [1.52, 6.022, 4.019], [9.222, 3.818, 6.618], [10.205, 4.537, 1.759], [7.517, 8.942, 3.528], [8.341, 10.562, 7.881], [1.373, 2.87, 1.237], [2.274, 0.986, 10.398], [0.042, 9.101, 3.298], [9.583, 8.961, 5.478], [1.823, 3.772, 8.887], [5.737, 4.837, 7.275], [4.831, 7.28, 10.609], [5.14, 7.423, 4.671], [4.456, 2.173, 9.936], [8.424, 5.8, 0.343], [10.623, 9.86, 9.314], [4.233, 4.903, 9.407], [2.766, 3.426, 3.676], [9.182, 9.816, 1.297], [2.283, 8.346, 4.566], [4.137, 4.183, 1.36], [2.1, 5.415, 0.299], [10.061, 1.311, 2.776], [7.202, 0.92, 10.593], [0.936, 6.673, 9.11], [3.365, 1.129, 5.505], [7.212, 8.648, 10.023], [0.955, 5.062, 6.846], [1.061, 8.384, 7.117], [9.026, 6.067, 3.569], [1.357, 10.467, 5.391], [9.985, 4.323, 9.398], [3.839, 1.728, 1.714], [7.558, 3.171, 8.293], [6.491, 3.856, 10.398], [2.34, 0.041, 3.075], [7.045, 8.523, 6.133], [5.563, 10.117, 8.305], [2.066, 0.694, 7.982], [6.516, 6.025, 2.846], [5.135, 2.518, 4.285], [7.291, 0.761, 3.323], [10.666, 4.241, 4.294], [5.502, 7.665, 8.095], [10.4, 1.869, 8.066], [6.29, 3.056, 2.25], [4.608, 10.11, 0.149], [7.772, 5.717, 8.704], [6.928, 2.06, 5.823], [0.361, 6.893, 1.808], [9.859, 7.718, 10.424]]}}, "run_times": ["melt and quench on the learned potential PET-MAD-S 1.6 (with VASP's single points, to correct its pressure), 6 runs (101 to 104 atoms): 6,190 to 6,528 s each on 4 vCPUs (AMD EPYC).", "r²SCAN+rVV10 relaxation in VASP, 6 runs (101 to 104 atoms): 344 to 742 s each on 16 vCPUs (AMD EPYC, Intel Xeon).", "r²SCAN response to a field in VASP, 4 runs (101 to 104 atoms): 861 to 2,379 s each on 16 vCPUs (AMD EPYC, Intel Xeon).", "r²SCAN+rVV10 force constants in VASP, 4 runs (101 to 104 atoms): 533 to 749 s each on 16 vCPUs (AMD EPYC, Intel Xeon).", "r²SCAN+rVV10 elastic constants in VASP, 6 runs (101 to 104 atoms): 608 to 1,317 s each on 16 vCPUs (AMD EPYC, Intel Xeon).", "HSE06 levels in VASP, 4 runs (101 to 104 atoms): 174 to 226 s each on 16 vCPUs (AMD EPYC, Intel Xeon).", "r²SCAN optical spectrum in VASP, 4 runs (101 to 104 atoms): 554 to 712 s each on 16 vCPUs (AMD EPYC, Intel Xeon)."]}